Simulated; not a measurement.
{"material": "amorphous Si₇₇B₁₂Zr₁₁ oxide", "family": "silicate glasses and oxynitrides", "design": {"base": "Si", "second": "Zr", "second_percent": 11, "third": "B", "third_percent": 12, "fourth": null, "fourth_percent": 0, "nitrogen": 0}, "nominal_atomic_percent": {"B": 4.08, "O": 65.99, "Si": 26.19, "Zr": 3.74}, "method": "One cell of this glass, which learned potentials quenched from the melt and DFT then relaxed. One cell's values scatter about the glass's. Springs kept the hot anions from pairing. So fast a quench leaves more disorder than a real glass has, and the composition may really crystallise or unmix. VASP then calculated the cells in r²SCAN+rVV10 at one k-point, without spin. A cell counts as relaxed if no force is over 0.15 eV/Å. A learned potential proposes how the ions follow a strain or a field, and directions in which it slides are pinned. That can leave one cell's modulus a fifth too high. The moduli are Voigt's averages, an upper bound. Neighbours are counted within 1.32 times the cation's usual distance to its three nearest anions, and their means are over the cations. The mean bond length averages each kind of bond's median. The formation energy is from the elements' crystals and molecules, whose runs had their own cutoff and k-meshes, with no correction. The electrons' responses are plain r²SCAN's. The spectrum is of independent electrons on a finer mesh, with the empty bands raised by HSE06's shift. Tauc's line is fitted where α is 30,000 to 200,000 per cm, and no gap is given where it ends well below the cells' lowest transitions. The index is at 633 nm, from ε∞ in a finite field, with that spectrum's dispersion.", "check_against_measurements": {"summary": "Against measurements on dense films and bulk glasses of oxides and oxynitrides, this method's mean error, and its root-mean-square error in a change, were: density 1% low and 5% (45 cases); Young's modulus 18% low and 21% (29 cases); index 1% high and 3% (34 cases); dielectric constant κ 3% low and 37% (76 cases); Tauc gap 13% low and 23% (31 cases, and 1 with no value). Over amorphous materials of all sorts, they were 1% high and 2% for 50 bond lengths, and 1% high and 13% for 53 coordination numbers. No formation energy or thermal conductivity was compared.", "properties": {"density": {"bar": "met", "least_change_taken_as_resolved": "12%"}, "Young's modulus": {"bar": "missed, with an error in a change of 21% (23% among films), against a bar of 11% and 64% for predicting no change", "least_change_taken_as_resolved": "26%"}, "refractive index": {"bar": "missed, with an error in a change of 4.1% among films, against a bar of 3.5% and 19% for predicting no change", "least_change_taken_as_resolved": "7%"}, "dielectric constant κ": {"bar": "missed, with an error in a change of 37% (45% among films), against a bar of 15% and 90% for predicting no change", "least_change_taken_as_resolved": "45%"}, "Tauc gap": {"bar": "missed, with an error in a change of 23%, against a bar of 9% and 39% for predicting no change", "least_change_taken_as_resolved": "26%"}, "mean bond length": {"bar": "missed, with an error in a change of 2.7% among films, against a bar of 2% and 22% for predicting no change", "least_change_taken_as_resolved": "4%"}, "mean coordination number": {"bar": "missed, with an error in a change of 13% (15% among films), against a bar of 10% and 69% for predicting no change", "least_change_taken_as_resolved": "17%"}}}, "atoms_in_the_cell": {"B": 4, "O": 66, "Si": 26, "Zr": 4}, "density_g_per_cm3": 2.632, "youngs_modulus_gpa": 67.431, "mean_coordination": 3.971, "mean_bond_length_angstrom": 1.649, "formation_energy_ev_per_atom": -3.0, "static_dielectric_constant": 4.96, "refractive_index": 1.564, "tauc_gap_ev": 5.958, "bulk_modulus_gpa": 44.561, "shear_modulus_gpa": 27.02, "electronic_dielectric_constant": 2.411, "hse06_gap_between_levels_at_gamma_ev": 6.006, "failures": [], "structure_from_the_learned_potential": {"cubic_cell_side_angstrom": 11.167, "positions_angstrom": {"B": [[7.68, 4.112, 8.029], [4.797, 6.743, 0.233], [7.968, 2.222, 9.689], [5.939, 4.597, 0.741]], "O": [[6.127, 9.498, 5.81], [1.492, 2.325, 9.281], [3.502, 1.851, 4.881], [0.693, 5.575, 3.977], [2.529, 8.166, 3.193], [5.163, 9.079, 8.107], [1.895, 10.847, 4.934], [6.897, 10.621, 2.207], [5.725, 5.768, 0.054], [11.138, 5.422, 6.609], [2.773, 4.014, 3.635], [2.4, 6.018, 5.856], [1.286, 6.631, 10.471], [9.401, 0.03, 2.136], [7.658, 1.877, 2.959], [0.375, 10.182, 0.902], [7.212, 8.229, 3.445], [8.788, 0.509, 7.054], [4.591, 4.229, 5.632], [4.651, 7.685, 10.427], [9.404, 3.617, 0.731], [11.134, 2.879, 7.151], [9.42, 8.756, 0.956], [0.014, 0.476, 8.194], [9.252, 5.199, 2.76], [6.516, 4.561, 7.484], [7.026, 1.54, 10.401], [2.146, 0.15, 10.604], [6.094, 6.512, 5.737], [6.847, 8.391, 0.828], [2.138, 1.37, 6.976], [1.244, 9.11, 9.791], [2.728, 2.435, 0.434], [10.518, 7.641, 8.85], [4.097, 10.902, 6.346], [3.114, 4.669, 10.43], [2.79, 9.143, 0.79], [0.184, 1.766, 0.374], [7.597, 3.463, 9.232], [5.061, 3.585, 0.688], [0.423, 3.498, 2.361], [7.073, 4.425, 1.452], [5.263, 10.859, 10.32], [8.897, 4.33, 7.461], [4.104, 6.875, 1.402], [6.564, 1.966, 5.352], [0.503, 7.761, 5.519], [8.021, 8.108, 9.842], [0.507, 4.257, 10.968], [8.812, 6.33, 5.034], [8.666, 6.266, 0.455], [4.53, 2.282, 9.675], [3.57, 8.317, 6.22], [1.974, 7.298, 8.076], [4.339, 6.056, 7.535], [7.367, 4.217, 4.272], [9.806, 3.845, 5.049], [9.161, 1.626, 9.386], [8.098, 10.93, 4.524], [5.234, 3.052, 3.391], [6.127, 0.753, 8.059], [9.346, 10.068, 9.05], [4.852, 9.106, 2.422], [10.792, 9.267, 3.197], [1.911, 5.462, 1.589], [8.418, 8.318, 7.219]], "Si": [[8.314, 7.818, 0.303], [5.677, 1.1, 9.571], [9.163, 8.515, 8.613], [4.004, 3.314, 4.411], [0.941, 7.632, 9.26], [8.045, 0.295, 3.013], [1.6, 1.643, 10.745], [4.703, 9.423, 6.599], [1.47, 4.624, 2.913], [9.589, 0.385, 8.424], [2.885, 0.658, 5.753], [10.975, 3.26, 0.873], [6.456, 9.087, 2.339], [8.6, 4.889, 1.334], [3.528, 8.303, 1.953], [1.755, 5.253, 11.149], [3.883, 3.256, 10.816], [0.9, 1.789, 7.881], [10.261, 9.872, 1.809], [5.412, 5.285, 6.554], [10.234, 4.084, 6.596], [8.824, 4.908, 4.292], [0.834, 6.18, 5.476], [3.098, 6.928, 6.984], [6.727, 2.768, 3.954], [1.641, 9.895, 11.127]], "Zr": [[7.521, 7.784, 5.404], [1.216, 9.103, 4.298], [7.029, 0.302, 6.225], [5.874, 9.067, 9.883]]}}, "structure_relaxed_by_dft": {"cubic_cell_side_angstrom": 11.145, "positions_angstrom": {"B": [[7.674, 4.097, 8.019], [4.792, 6.719, 0.184], [7.918, 2.25, 9.71], [5.927, 4.605, 0.727]], "O": [[6.139, 9.45, 5.774], [1.51, 2.3, 9.275], [3.427, 1.914, 4.898], [0.659, 5.57, 3.977], [2.534, 8.063, 3.212], [5.139, 9.094, 8.069], [1.933, 10.809, 4.881], [6.873, 10.596, 2.189], [5.737, 5.758, 11.141], [11.126, 5.374, 6.618], [2.767, 4.057, 3.599], [2.392, 6.003, 5.835], [1.238, 6.63, 10.422], [9.388, 0.017, 2.151], [7.634, 1.876, 2.955], [0.375, 10.156, 0.89], [7.266, 8.204, 3.395], [8.772, 0.559, 7.036], [4.592, 4.252, 5.604], [4.618, 7.672, 10.366], [9.361, 3.596, 0.727], [0.028, 2.819, 7.104], [9.392, 8.743, 0.941], [11.136, 0.456, 8.238], [9.236, 5.18, 2.768], [6.558, 4.588, 7.411], [6.991, 1.554, 10.437], [2.198, 0.157, 10.647], [6.087, 6.537, 5.689], [6.821, 8.361, 0.802], [2.157, 1.231, 7.018], [1.295, 9.12, 9.765], [2.703, 2.469, 0.465], [10.509, 7.705, 8.8], [4.168, 10.904, 6.243], [3.09, 4.68, 10.4], [2.783, 9.093, 0.829], [0.175, 1.747, 0.375], [7.513, 3.479, 9.236], [5.035, 3.603, 0.691], [0.411, 3.503, 2.343], [7.042, 4.446, 1.475], [5.238, 10.821, 10.337], [8.923, 4.225, 7.494], [4.113, 6.824, 1.37], [6.521, 1.961, 5.354], [0.484, 7.742, 5.547], [8.012, 8.071, 9.806], [0.487, 4.242, 10.926], [8.824, 6.293, 5.065], [8.662, 6.246, 0.454], [4.501, 2.267, 9.675], [3.558, 8.313, 6.171], [1.985, 7.309, 8.043], [4.354, 6.069, 7.51], [7.351, 4.205, 4.28], [9.791, 3.797, 5.047], [9.117, 1.668, 9.39], [8.047, 10.907, 4.517], [5.209, 3.04, 3.38], [6.138, 0.729, 8.092], [9.234, 10.094, 9.061], [4.852, 9.034, 2.455], [10.785, 9.21, 3.185], [1.857, 5.497, 1.568], [8.403, 8.358, 7.185]], "Si": [[8.296, 7.792, 0.291], [5.656, 1.088, 9.597], [9.13, 8.541, 8.592], [3.98, 3.345, 4.392], [0.951, 7.657, 9.22], [8.018, 0.292, 3.001], [1.606, 1.635, 10.752], [4.707, 9.403, 6.546], [1.444, 4.645, 2.894], [9.536, 0.424, 8.432], [2.897, 0.651, 5.723], [10.936, 3.246, 0.859], [6.452, 9.054, 2.316], [8.577, 4.875, 1.342], [3.532, 8.23, 1.967], [1.72, 5.262, 11.106], [3.858, 3.267, 10.8], [0.921, 1.732, 7.886], [10.247, 9.839, 1.805], [5.425, 5.305, 6.516], [10.239, 4.021, 6.594], [8.818, 4.88, 4.302], [0.817, 6.157, 5.482], [3.1, 6.921, 6.952], [6.7, 2.762, 3.953], [1.667, 9.873, 11.128]], "Zr": [[7.545, 7.783, 5.363], [1.234, 9.047, 4.298], [7.004, 0.3, 6.225], [5.858, 9.048, 9.846]]}}, "run_times": ["melt and quench on the learned potential PET-MAD-S 1.6 (with VASP's single points, to correct its pressure), 6 runs (97 to 100 atoms): 3,748 to 6,854 s each on 4 vCPUs (Intel Xeon).", "r²SCAN+rVV10 relaxation in VASP, 6 runs (97 to 100 atoms): 265 to 784 s each on 16 vCPUs (AMD EPYC, Intel Xeon).", "r²SCAN response to a field in VASP, 4 runs (97 to 100 atoms): 851 to 1,855 s each on 16 vCPUs (AMD EPYC, Intel Xeon).", "r²SCAN response to a field in VASP (again, by damped steps, as the Born charges had missed their sum rule), 2 runs (97 to 100 atoms): 933 to 2,198 s each on 16 vCPUs (AMD EPYC, Intel Xeon).", "r²SCAN+rVV10 force constants in VASP, 4 runs (97 to 100 atoms): 381 to 684 s each on 16 vCPUs (AMD EPYC, Intel Xeon).", "r²SCAN+rVV10 elastic constants in VASP, 6 runs (97 to 100 atoms): 703 to 1,131 s each on 16 vCPUs (AMD EPYC, Intel Xeon).", "HSE06 levels in VASP, 4 runs (97 to 100 atoms): 120 to 154 s each on 16 vCPUs (AMD EPYC).", "r²SCAN optical spectrum in VASP, 4 runs (97 to 100 atoms): 404 to 888 s each on 16 vCPUs (AMD EPYC, Intel Xeon)."]}